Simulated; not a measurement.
{"material": "amorphous SiO₂/largely crystalline HfO₂ with an oxide layer of 75% P and 25% In", "family": "dipole layers between amorphous silica and largely crystalline hafnia", "design": {"dopant": "P", "codopant": "In", "share": 25}, "added_cations_1e14_per_cm2": {"In": 1.81, "P": 5.44}, "method": "Learned potentials made this structure. NEP89 quenched the two films, and PET-MAD relaxed them, and then, with every mass set to 25 u, melted the middle of the stack at 5000 K, held it at 3200 K for 4.5 ps, cooled it to 1400 K in 9 ps and then to 100 K, and relaxed it. r²SCAN at 500 eV (PAW, Γ point, dipole correction) then relaxed it for up to 12 steps, towards 0.12 eV/Å. Atoms tagged 0 stayed where the potentials put them, and those tagged 2 moved as one body. The undoped stacks' and crystalline oxides' values were calculated beforehand in the DFT code, with the same PAW files. A threshold shift is the vacuum step of a blank, which is the same stack with a layer of HfO₂, less this stack's. In trials with P alone, no chain of bonds joined the silica to the hafnia in 3 of 16 cells. The shift of such a cell is that of two separate faces with the oxide between them, and not of a bonded gate stack.", "check_against_measurements": "This method missed its check: for six elements, differences between mean shifts were 0.32 V off, where 0.25 was allowed and predicting no change gives 0.44. That supports a large change's direction, and not its size. The other quantities are unchecked. No measured shift was compared for In. No measured shift was compared for P.", "limits": "There is no silicon channel, gate metal or fixed charge, and the layer was put at the interface by hand. The potentials have no explicit long-range electrostatics. PET-MAD's energies favour large dipoles more than r²SCAN's do, so it probably exaggerates differences between layers. The slab's free faces can set its gap. The melt's height is fixed by an assumed volume for each oxide, which the added thickness mostly repeats.", "note": "This is one small glass. Its step scatters from glass to glass by 0.6 to 1.2 V, depending on the layer, so only the mean of many is a prediction. A state's shares are as the DFT code divides it among the atoms, and another division would give other shares.", "zero_of_the_shifts": "The blank only adds HfO₂ to HfO₂, which should shift nothing, yet its vacuum step lies 0.26 ± 0.05 V from that of the stack with no layer, for an unknown cause. So the zero of these shifts is unsure by about that much, and those from the blank were mostly more negative than the measured ones.", "threshold_shift_of_all_cells_V": {"mean": -0.354, "standard_error": 0.098, "cells": 124, "mean_from_the_stack_with_no_layer": -0.081}, "r2SCAN": {"vacuum_step_hafnia_less_silica_eV": -1.379, "slab_gap_eV": 3.296, "highest_filled_state_shares": {"O": 0.94, "Si": 0.0, "Hf": 0.01, "P": 0.05, "In": 0.0}, "lowest_empty_state_shares": {"O": 0.41, "Si": 0.0, "Hf": 0.59, "P": 0.0, "In": 0.0}, "threshold_shift_V": 0.014, "largest_force_left_eV_per_angstrom": 0.086, "dopants": {"In": {"effective_coordination_number": 3.68, "oxygen_bond_angstrom": 2.047, "share_of_its_oxygens_on_Si": 0.12, "share_of_its_oxygens_on_Hf": 0.62}, "P": {"effective_coordination_number": 3.9, "oxygen_bond_angstrom": 1.536, "share_of_its_oxygens_on_Si": 0.17, "share_of_its_oxygens_on_Hf": 0.65}}, "Si_O_Si_bridges": 45, "oxygens_on_one_Si": 6, "O_O_bonds": 0}, "structure_from_the_learned_potentials": {"cell_angstrom": [10.5, 10.5, 30.0], "elements": "O O O O O Si Si O Si Si Si Si O O O O O O Si O O O Si O Si Si O Si Si O O O O O O Si O O O O Si O O O O Si Si Si O O O Si Si Si O O O O O O O Si O O O Si O O Si Si O O Hf O O O Hf Hf O O O O Hf O O Hf O O Hf O Hf O O O Hf O O O O O Hf Hf O O O O O O O Hf O O O O O O O Hf Hf Hf Hf O O O O O Hf O O Hf Hf O O Hf Hf O O Hf Hf O Hf Hf O O O O O O P O P In O O O O O In O O O O P P O O O O P P", "tags": "00011101110100101100001110110011101000110001010010101100001001111000111112211211212111211122221112222112222221121112112221112222221211211211122111111111111111111111111111", "positions_angstrom": [[0.65, 7.372, 8.597], [7.923, 1.244, 8.826], [8.606, 9.774, 5.813], [1.737, 2.395, 13.417], [2.917, 9.579, 10.743], [8.206, 6.411, 9.846], [7.054, 9.508, 6.255], [7.23, 6.287, 11.118], [8.352, 2.765, 9.155], [7.567, 6.058, 12.699], [3.577, 5.791, 7.188], [3.017, 8.99, 12.278], [9.646, 9.429, 8.12], [1.666, 3.479, 5.261], [8.919, 7.832, 10.047], [0.365, 2.667, 7.359], [10.251, 3.828, 12.154], [3.53, 5.465, 11.121], [6.63, 6.561, 6.991], [2.725, 1.775, 6.882], [2.504, 6.864, 6.588], [7.392, 6.573, 8.435], [2.27, 1.161, 12.54], [1.216, 1.059, 11.318], [7.111, 3.158, 11.962], [6.426, 0.661, 8.563], [5.501, 0.96, 9.914], [10.338, 4.072, 10.535], [10.016, 9.482, 6.552], [9.395, 3.806, 5.488], [9.855, 2.755, 9.744], [9.423, 5.31, 9.99], [6.44, 7.038, 13.469], [0.58, 0.2, 6.369], [5.515, 3.012, 11.78], [1.262, 1.297, 7.372], [8.175, 3.65, 7.801], [7.003, 2.709, 5.562], [7.505, 3.414, 10.377], [3.794, 3.14, 9.814], [0.353, 3.848, 6.212], [1.536, 0.612, 8.8], [5.041, 6.431, 7.279], [3.701, 1.401, 11.85], [3.737, 4.37, 6.442], [2.893, 6.056, 12.469], [5.783, 1.675, 5.871], [3.136, 2.977, 5.877], [7.792, 1.855, 12.556], [4.432, 2.27, 5.144], [2.404, 10.172, 13.219], [7.929, 3.869, 6.214], [2.948, 4.53, 9.929], [1.555, 10.407, 10.245], [6.676, 9.743, 7.828], [6.801, 7.912, 6.086], [5.627, 1.62, 7.505], [6.175, 0.134, 5.429], [4.126, 6.186, 13.536], [0.434, 5.36, 6.829], [0.163, 8.031, 6.136], [10.159, 8.457, 9.288], [0.418, 9.301, 10.396], [7.335, 4.471, 12.905], [2.275, 7.546, 12.305], [0.928, 6.899, 7.042], [2.892, 5.455, 8.619], [7.207, 5.324, 6.104], [4.662, 2.108, 10.766], [0.896, 3.778, 13.29], [1.405, 4.239, 10.256], [1.856, 5.044, 13.103], [6.349, 2.719, 19.399], [1.483, 0.176, 22.843], [10.227, 8.281, 24.854], [1.273, 7.25, 18.907], [5.029, 7.205, 17.421], [3.23, 1.592, 23.327], [3.222, 6.794, 21.323], [0.141, 1.769, 21.193], [6.731, 0.222, 24.798], [2.948, 9.386, 20.923], [10.228, 6.841, 23.33], [8.469, 4.153, 16.914], [6.031, 1.445, 20.844], [8.331, 5.204, 20.7], [4.978, 7.955, 23.04], [6.465, 5.712, 17.174], [1.521, 0.352, 20.576], [6.465, 4.379, 20.716], [4.979, 9.428, 24.428], [8.49, 5.427, 22.844], [3.229, 0.223, 24.8], [8.476, 7.953, 23.042], [5.002, 10.164, 20.774], [6.741, 9.343, 20.883], [6.251, 2.16, 17.4], [6.725, 8.281, 24.856], [4.979, 2.706, 23.036], [6.731, 5.471, 24.799], [4.98, 4.178, 24.427], [1.398, 3.458, 20.966], [7.592, 0.228, 17.827], [10.232, 5.472, 24.804], [3.23, 5.473, 24.801], [3.23, 8.283, 24.854], [8.49, 0.175, 22.844], [1.482, 5.425, 22.844], [10.232, 0.221, 24.801], [9.442, 7.859, 14.826], [10.257, 4.45, 20.398], [8.48, 2.704, 23.041], [3.374, 5.898, 17.276], [0.107, 9.378, 20.795], [0.701, 4.882, 17.136], [1.479, 7.954, 23.043], [0.814, 7.639, 15.271], [2.949, 4.093, 18.101], [3.228, 6.843, 23.329], [6.727, 6.842, 23.33], [1.48, 9.428, 24.429], [2.019, 10.468, 18.645], [2.794, 4.676, 20.135], [1.366, 2.978, 18.985], [4.984, 0.179, 22.843], [10.231, 3.031, 24.851], [8.48, 9.427, 24.429], [6.728, 3.032, 24.853], [1.482, 2.704, 23.04], [1.482, 4.177, 24.429], [8.579, 8.582, 20.887], [3.232, 3.032, 24.853], [7.319, 6.876, 21.143], [4.642, 5.444, 20.566], [6.729, 1.594, 23.328], [10.037, 6.958, 21.243], [8.831, 9.129, 16.414], [8.483, 4.177, 24.428], [1.502, 7.772, 20.684], [5.058, 6.849, 19.342], [9.868, 3.67, 18.431], [10.231, 1.59, 23.327], [4.981, 5.428, 22.842], [2.91, 1.768, 21.203], [6.613, 8.475, 17.493], [8.619, 6.563, 16.253], [8.57, 5.735, 18.684], [8.932, 6.567, 13.328], [7.048, 1.158, 16.577], [0.264, 3.967, 14.78], [0.875, 3.629, 16.169], [8.03, 0.589, 14.094], [2.38, 3.393, 16.184], [8.667, 8.751, 18.89], [8.26, 1.731, 15.855], [4.537, 10.439, 18.854], [6.342, 0.287, 15.543], [1.72, 7.232, 16.977], [4.736, 3.859, 18.903], [4.537, 8.587, 12.892], [4.904, 7.736, 15.301], [3.449, 0.636, 16.665], [7.941, 9.191, 17.623], [7.989, 5.565, 17.196], [0.054, 2.535, 16.819], [3.419, 8.677, 17.499], [9.081, 9.452, 13.763], [8.29, 3.083, 19.478], [5.01, 7.424, 13.854], [3.341, 10.254, 17.829]]}, "structure_after_r2SCAN": {"cell_angstrom": [10.5, 10.5, 30.0], "elements": "O O O O O Si Si O Si Si Si Si O O O O O O Si O O O Si O Si Si O Si Si O O O O O O Si O O O O Si O O O O Si Si Si O O O Si Si Si O O O O O O O Si O O O Si O O Si Si O O Hf O O O Hf Hf O O O O Hf O O Hf O O Hf O Hf O O O Hf O O O O O Hf Hf O O O O O O O Hf O O O O O O O Hf Hf Hf Hf O O O O O Hf O O Hf Hf O O Hf Hf O O Hf Hf O Hf Hf O O O O O O P O P In O O O O O In O O O O P P O O O O P P", "tags": "00011101110100101100001110110011101000110001010010101100001001111000111112211211212111211122221112222112222221121112112221112222221211211211122111111111111111111111111111", "positions_angstrom": [[0.65, 7.372, 8.597], [7.923, 1.244, 8.826], [8.606, 9.774, 5.813], [1.689, 2.438, 13.414], [2.888, 9.607, 10.722], [8.184, 6.438, 9.851], [7.054, 9.508, 6.255], [7.164, 6.359, 11.092], [8.319, 2.776, 9.158], [7.493, 6.128, 12.672], [3.577, 5.791, 7.188], [2.959, 9.016, 12.248], [9.646, 9.429, 8.12], [1.666, 3.479, 5.261], [8.914, 7.847, 10.049], [0.365, 2.667, 7.359], [10.208, 3.867, 12.137], [3.468, 5.451, 11.136], [6.63, 6.561, 6.991], [2.725, 1.775, 6.882], [2.504, 6.864, 6.588], [7.392, 6.573, 8.435], [2.24, 1.199, 12.546], [1.193, 1.093, 11.315], [7.042, 3.238, 11.914], [6.426, 0.661, 8.563], [5.489, 0.975, 9.909], [10.306, 4.091, 10.526], [10.016, 9.482, 6.552], [9.395, 3.806, 5.488], [9.813, 2.769, 9.754], [9.389, 5.332, 9.998], [6.369, 7.092, 13.478], [0.58, 0.2, 6.369], [5.45, 3.072, 11.74], [1.262, 1.297, 7.372], [8.175, 3.65, 7.801], [7.003, 2.709, 5.562], [7.436, 3.469, 10.325], [3.748, 3.132, 9.787], [0.353, 3.848, 6.212], [1.536, 0.612, 8.8], [5.041, 6.431, 7.279], [3.672, 1.422, 11.849], [3.737, 4.37, 6.442], [2.826, 6.075, 12.466], [5.783, 1.675, 5.871], [3.136, 2.977, 5.877], [7.744, 1.941, 12.486], [4.432, 2.27, 5.144], [2.359, 10.193, 13.203], [7.929, 3.869, 6.214], [2.914, 4.524, 9.924], [1.525, 10.434, 10.249], [6.676, 9.743, 7.828], [6.801, 7.912, 6.086], [5.627, 1.62, 7.505], [6.175, 0.134, 5.429], [4.07, 6.23, 13.521], [0.434, 5.36, 6.829], [0.163, 8.031, 6.136], [10.159, 8.461, 9.292], [0.4, 9.318, 10.403], [7.262, 4.546, 12.864], [2.218, 7.568, 12.284], [0.928, 6.899, 7.042], [2.892, 5.455, 8.619], [7.207, 5.324, 6.104], [4.625, 2.117, 10.75], [0.829, 3.809, 13.292], [1.367, 4.245, 10.226], [1.793, 5.082, 13.139], [5.995, 3.115, 19.322], [1.08, 0.591, 22.76], [9.824, 8.696, 24.77], [0.902, 7.573, 18.847], [4.695, 7.522, 17.35], [2.828, 2.008, 23.243], [2.822, 7.201, 21.234], [-0.253, 2.186, 21.122], [6.329, 0.638, 24.714], [2.542, 9.816, 20.846], [9.826, 7.256, 23.246], [8.115, 4.442, 16.842], [5.633, 1.865, 20.765], [7.966, 5.658, 20.623], [4.576, 8.371, 22.956], [6.095, 5.978, 17.149], [1.128, 0.782, 20.453], [6.123, 4.799, 20.611], [4.577, 9.844, 24.344], [8.088, 5.842, 22.76], [2.827, 0.638, 24.716], [8.074, 8.368, 22.958], [4.594, 10.598, 20.69], [6.334, 9.775, 20.814], [5.918, 2.484, 17.339], [6.323, 8.697, 24.772], [4.576, 3.122, 22.952], [6.328, 5.887, 24.715], [4.577, 4.594, 24.343], [1.007, 3.886, 20.923], [7.253, 0.536, 17.747], [9.83, 5.887, 24.72], [2.827, 5.889, 24.718], [2.828, 8.698, 24.77], [8.088, 0.591, 22.76], [1.079, 5.841, 22.76], [9.829, 0.636, 24.718], [9.136, 8.054, 14.756], [9.876, 4.862, 20.328], [8.077, 3.119, 22.958], [3.03, 6.223, 17.19], [-0.282, 9.819, 20.698], [0.39, 5.127, 17.032], [1.076, 8.369, 22.959], [0.506, 7.962, 15.22], [2.582, 4.457, 18.071], [2.825, 7.258, 23.245], [6.324, 7.258, 23.246], [1.077, 9.844, 24.345], [1.645, 10.777, 18.528], [2.42, 5.064, 20.081], [1.001, 3.313, 18.983], [4.582, 0.595, 22.759], [9.829, 3.447, 24.767], [8.077, 9.842, 24.345], [6.325, 3.448, 24.769], [1.08, 3.119, 22.956], [1.079, 4.593, 24.345], [8.181, 9.042, 20.829], [2.829, 3.447, 24.769], [6.938, 7.311, 21.054], [4.264, 5.84, 20.505], [6.326, 2.009, 23.244], [9.635, 7.385, 21.161], [8.492, 9.408, 16.334], [8.08, 4.593, 24.344], [1.11, 8.194, 20.602], [4.688, 7.223, 19.276], [9.496, 4.007, 18.394], [9.828, 2.006, 23.243], [4.578, 5.844, 22.758], [2.533, 2.164, 21.13], [6.273, 8.782, 17.422], [8.206, 6.835, 16.142], [8.233, 6.057, 18.579], [8.851, 6.671, 13.281], [6.7, 1.474, 16.513], [0.079, 4.012, 14.722], [0.583, 3.804, 16.171], [7.728, 0.757, 14.104], [2.084, 3.563, 16.244], [8.306, 9.079, 18.829], [7.923, 2.016, 15.783], [4.151, 10.8, 18.753], [5.983, 0.601, 15.489], [1.404, 7.589, 16.929], [4.367, 4.233, 18.852], [4.494, 8.611, 12.792], [4.758, 7.9, 15.218], [3.073, 0.897, 16.517], [7.602, 9.502, 17.544], [7.615, 5.847, 17.118], [-0.291, 2.776, 16.848], [3.093, 8.988, 17.409], [8.657, 9.578, 13.663], [7.94, 3.388, 19.414], [4.93, 7.487, 13.804], [2.972, 10.572, 17.717]]}, "run_times": ["melt and quench of 2 cells with the learned potential PET-MAD, 64 runs (170 atoms): 2,141 to 4,055 s each on 4 vCPUs (AMD EPYC, Intel Xeon).", "r²SCAN relaxation, 128 runs (170 atoms): 120 to 1,456 s each on 16 vCPUs (AMD EPYC, Intel Xeon).", "HSE06 single point, 4 runs (170 atoms): 403 to 1,291 s each on 16 vCPUs (AMD EPYC, Intel Xeon)."]}